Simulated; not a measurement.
{"what": "the Si 2p and C 1s XPS lines at a defect", "defect": "a vacancy of C", "place": "5.6 Å into the 4H-SiC from interface 1, 4H-SiC(1-100) under SiO₂", "stack": "SiO₂ on 4H-SiC(1-100)", "series": ["XPS lines: the C vacancy in a stack of SiO₂ on 4H-SiC(1-100), by its depth at interface 1, 4H-SiC(1-100) under SiO₂"], "model": "The clean cell has 265 atoms and is 12.3 × 10.1 Å in the plane. It repeats 13 Å of 4H-SiC and 12 Å of amorphous SiO₂, with no vacuum. In the plane the 4H-SiC has r²SCAN's lattice constant (a = 3.078 Å). The film is one small, fully bonded network of about 2.2 g/cm³, which stands in for the glass. Interface 1 has seven Si–O, four C–Si and three C–O bonds to the film. Interface 2 has seven Si–O, five C–Si and two C–O bonds to the film. The cell is one of 48 networks that were annealed by switching bonds under a model of springs, with four H atoms on chosen sorts of site. The learned potential PET-MAD relaxed the lowest, and r²SCAN chose among eight for a low energy, a clean gap, a small field in the channel and a usual density. The cell was aged until 47 anneals and pushes with PET-MAD proposed nothing that r²SCAN put 0.01 eV lower. r²SCAN then relaxed its atoms and its period. A real interface has many local structures, and this is only one.", "method": "XPS binding energies by ΔSCF in VASP 6.6.1, with plane waves to 420 eV and PAW potentials, in the screened hybrid HSE06, the meta-GGA r²SCAN and the GGA PBEsol, each self-consistent. A binding energy is the total energy with one core electron taken from one atom, less the ground state's, with the atoms held. The valence electrons relax about the hole. The hole is spherical and has no spin, and the other core electrons are frozen, so there are no multiplets, spin–orbit splittings, satellites or widths. The structures were relaxed beforehand in our DFT code's HSE06. The runs have the one k-point (¼, ¼, ¼). The electron leaves the cell, and the hole's periodic images are removed by this study's own solution of Komsa and Pasquarello's model, with the layers' calculated optical permittivities. That leaves a lone hole at its nearest interface, with the thick layer on each side going on for ever, and with any layer of under 8.5 Å between them as it is. No layer has free carriers. The defect has the lowest form that a search found near its site, from starts that were built by rule or proposed by learned potentials. It's named as it was built, and its bonds show what it became. Only a few of the added and near atoms have a hole. Most near ones were picked for a bond to an added atom or for the largest change of their potential in our DFT code, so they aren't typical. Each charge has the spin that a search for lower electronic states found in our DFT code, and keeps it with the hole. Of the charges that stayed at the defect, those given are up to three that HSE06 has lowest as the Fermi level crosses the gap of 4H-SiC, with the one at its top, and the neutral one of a bare O vacancy. None under −4 was tried, and those over +4 only for some impurities and added protons. The defect's own images are removed by that model too, with static permittivities, and its cell is lined up with the clean stack at the far atoms. The PAW files are C, H, O and Si_GW. VASP's warning from BRMIX comes once, as a charged cell's run starts from neutral atoms' densities, and is harmless there. Where mixing didn't settle, a run went on by direct minimisation, and any error from FEXCP is that first try's.", "known_errors": "Against measurements, this study's HSE06 values (r²SCAN's at metals) were off on average by 0.32 eV (28.4%) in 55 shifts of atoms at interfaces or defects (with the right sign in 50 of the 51 of 0.3 eV or more), 0.33 eV (12.1%) in 16 shifts between layers (with the right sign in 16 of the 16 of 0.3 eV or more) and 0.42 eV (42% of a typical shift of 1 eV) in 38 lines counted from another element's or from a metal's Fermi level. Our marks are 25% with nine right signs in ten for each of the first two groups, and 0.5 eV for the third. By those, the first misses. Without GeO₂'s values, whose miss led us to change Ge's PAW file, the first group was 0.29 eV (26.6%) off, and the first misses. 49 more measured values have no calculated one. A measured peak's assignment to a bonding is itself often inferred, and some were measured on another shell, as Ga's and Ge's 3d. Of the shifts in the first two groups, Si's 36 were 0.20 eV (10.8%) off. As a test of the frozen core, HSE06's shifts between gas molecules were set against all-electron ΔSCF in PySCF: Si 2p was, on average over 5 shifts, 0.26 eV (12%) too large; C 1s was, on average over 6 shifts, 0.09 eV (2%) off, mostly too large. In r²SCAN, a cell of twice the area moved six shifts in three clean stacks by up to 0.04 eV (4% of a shift of 1 eV), and a 4 × 4 mesh of k-points by up to 0.01. A shift between two layers includes this model's interface dipole. Its error can only be judged from the band offsets, which have the functional's own error too. Over this study's defects the size checks average 0.02, 0.03 and 0.07 eV at charges 0, ±1 and ±2 (about 9, 3 and 6% of the initial-state changes), though far-reaching forms have none. At ±3 and ±4, where few have one, the correction for the defect's images averages 0.4 eV (25%). No higher charge has one, so those are the least sure. ", "notes": ["No value is given where it wasn't run, as r²SCAN's hole had drawn electrons into an empty level. That is so in HSE06 for Si91 in charge +2.", "No value is given where the hole pulls an empty level under the filled ones, and draws electrons into it, which sudden photoemission need not do. That is so in r²SCAN and PBEsol for Si91 in charge +2."], "conventions": "A shift is positive where the binding energy is higher, and counts from a layer's mean line in the clean stack: Si 2p and C 1s from that of the 4H-SiC. A mean line is that of the layer's regular inner atoms, with their mean initial state and the mean screening of up to three of them. A shift's initial-state part is that of the core's Kohn–Sham level in the ground state, and its final-state part is the rest, which comes from how the hole is screened. Each binding energy is calculated as a difference from the same line in a gas, and put on an absolute scale by the measured Si 2p at 107.3 eV in SiH₄ (as given in Ozaki, arXiv:1607.05544, 2016) and C 1s at 290.91 eV in CH₄ (as given in Huang, J. Chem. Theory Comput., 20, 7990, 2024). A shift uses no measured value. The valence edge of 4H-SiC is its bulk's, at the layer's middle in the clean stack, in each functional's own bands, and a crystal's includes spin–orbit coupling. Its distance from this cell's last filled level is our DFT code's, with r²SCAN's for PBEsol. A measurement from the Fermi level is higher by that level's height over the edge. An IAO charge is an atom's charge in our DFT code's intrinsic atomic orbitals, in HSE06, without the hole. Atoms keep their numbers in the clean stack. A depth counts from the plane that divides two layers, which an interface's own atoms can lie on either side of. Both interfaces are 4H-SiC(1-100) under SiO₂. Added atoms follow the last. A change is an atom's binding energy with the defect, less its own in the clean stack. Places in Å count from the defect's centre, with z across the layers. A size check is what a cell of twice the area, relaxed again, would add to a line's initial-state part, going by the potential at that atom in our DFT code's HSE06. The values don't include it.", "mean_lines_of_the_clean_stack": [{"line": "Si 2p", "layer": "4H-SiC", "inner_atoms": 40, "of_which_a_hole_counts_in_the_mean": 1, "shift_eV": "the zero", "Si 2p binding energy from the valence edge of 4H-SiC, eV": {"HSE06": 99.23, "r²SCAN": 99.6, "PBEsol": 99.8}, "standard_deviation_of_their_initial_state_shifts_in_PBEsol_eV": 0.05, "slope_of_the_layer's_initial_state_shifts_along_z_in_PBEsol_eV_per_nm": 0.02, "part of the line that is screening by the other layers, in the continuum model, eV": 0.04}, {"line": "C 1s", "layer": "4H-SiC", "inner_atoms": 40, "of_which_a_hole_counts_in_the_mean": 1, "shift_eV": "the zero", "C 1s binding energy from the valence edge of 4H-SiC, eV": {"HSE06": 281.51, "r²SCAN": 281.82, "PBEsol": 282.28}, "standard_deviation_of_their_initial_state_shifts_in_PBEsol_eV": 0.06, "slope_of_the_layer's_initial_state_shifts_along_z_in_PBEsol_eV_per_nm": 0.02, "part of the line that is screening by the other layers, in the continuum model, eV": 0.04}, {"line": "Si 2p", "layer": "amorphous SiO₂", "inner_atoms": 17, "of_which_a_hole_counts_in_the_mean": 3, "shift_eV": {"HSE06": 2.61, "r²SCAN": 2.68, "PBEsol": 2.49}, "Si 2p binding energy from the valence edge of 4H-SiC, eV": {"HSE06": 101.84, "r²SCAN": 102.28, "PBEsol": 102.3}, "standard_deviation_of_their_initial_state_shifts_in_PBEsol_eV": 0.27, "slope_of_the_layer's_initial_state_shifts_along_z_in_PBEsol_eV_per_nm": 0.3, "part of the line that is screening by the other layers, in the continuum model, eV": -0.21}], "the_same_atoms_in_the_clean_stack": [{"atom": "Si91", "place": "5.5 Å into the 4H-SiC from interface 1", "bonds_angstrom": {"C112": 1.878, "C87": 1.88, "C80": 1.88, "C93": 1.895}, "iao_charge": 1.06, "Si 2p shift, eV": {"HSE06": 0.0, "r²SCAN": 0.0, "PBEsol": 0.0}, "parts_of_PBEsol's_shift_eV": {"initial_state": -0.01, "final_state": 0.01}}, {"atom": "C108", "place": "3.7 Å into the 4H-SiC from interface 1", "bonds_angstrom": {"Si100": 1.886, "Si106": 1.891, "Si99": 1.895, "Si131": 1.915}, "iao_charge": -1.05, "C 1s shift, eV": {"HSE06": 0.09, "r²SCAN": 0.08, "PBEsol": 0.08}, "parts_of_PBEsol's_shift_eV": {"initial_state": 0.09, "final_state": -0.01}}], "with_the_defect": [{"charge": "+2", "net_spin_moment_mu_B": 0, "Fermi levels at which our DFT code's HSE06 has it lowest of the charges that stayed at the defect, in eV over the valence edge of 4H-SiC where that layer comes nearest, in a gap of 3.13 eV": [0.0, 1.48], "place": "5.6 Å into the 4H-SiC from interface 1", "atoms_with_a_hole": [{"atom": "Si91", "which": "2.1 Å from the defect's centre", "place": "5.5 Å into the 4H-SiC from interface 1", "bonds_angstrom": {"C112": 1.827, "C87": 1.833, "C80": 1.834}, "bond_angles_degrees": [113, 114, 115], "iao_charge": 0.96, "size_check_eV": 0.02}, {"atom": "C108", "which": "3.1 Å from the defect's centre", "place": "3.7 Å into the 4H-SiC from interface 1", "bonds_angstrom": {"Si106": 1.86, "Si100": 1.884, "Si99": 1.892, "Si131": 1.953}, "iao_charge": -1.04, "C 1s shift, eV": {"HSE06": 1.01, "r²SCAN": 0.97, "PBEsol": 0.9}, "parts_of_PBEsol's_shift_eV": {"initial_state": 1.04, "final_state": -0.14}, "change_eV": {"HSE06": 0.91, "r²SCAN": 0.88, "PBEsol": 0.82}, "parts_of_PBEsol's_change_eV": {"initial_state": 0.95, "final_state": -0.13}, "size_check_eV": -0.01}], "near_atoms_angstrom": {"Si106": [0.01, 0.66, 1.8], "Si81": [1.63, 0.67, -0.9], "Si74": [-1.65, 0.68, -0.9], "Si91": [0.0, -2.06, 0.03], "C124": [-1.53, -0.03, 2.54], "C127": [1.52, -0.01, 2.59], "C62": [1.5, 0.0, -2.61], "C61": [-1.52, 0.0, -2.6], "C76": [-1.52, 2.52, -0.82], "C83": [1.52, 2.52, -0.85], "C80": [-1.54, -2.5, -0.84], "C87": [1.55, -2.5, -0.84], "C94": [3.07, 0.0, 0.04], "C90": [-3.09, 0.0, 0.04], "C112": [0.01, -2.53, 1.8], "C108": [0.02, 2.52, 1.82], "Si60": [1.54, -1.9, -2.63]}, "PBEsol's initial-state changes of the near atoms' lines, with no hole, eV": {"Si106 2p": 1.47, "Si81 2p": 1.45, "Si74 2p": 1.44, "Si91 2p": 1.42, "C124 1s": 1.09, "C127 1s": 1.07, "C62 1s": 1.07, "C61 1s": 1.06, "C76 1s": 1.0, "C83 1s": 1.0, "C80 1s": 1.06, "C87 1s": 1.05, "C94 1s": 1.01, "C90 1s": 1.02, "C112 1s": 1.03, "C108 1s": 0.95, "Si60 2p": 0.71}}, {"charge": "0", "net_spin_moment_mu_B": 0, "Fermi levels at which our DFT code's HSE06 has it lowest of the charges that stayed at the defect, in eV over the valence edge of 4H-SiC where that layer comes nearest, in a gap of 3.13 eV": [1.68, 2.66], "place": "5.6 Å into the 4H-SiC from interface 1", "new_bonds_angstrom": {"Si81–Si106": 2.62}, "atoms_with_a_hole": [{"atom": "Si91", "which": "1.9 Å from the defect's centre", "place": "5.6 Å into the 4H-SiC from interface 1", "bonds_angstrom": {"C80": 1.851, "C112": 1.911, "C87": 1.919}, "bond_angles_degrees": [102, 111, 112], "iao_charge": 0.7, "Si 2p shift, eV": {"HSE06": -0.54, "r²SCAN": -0.6, "PBEsol": -0.51}, "parts_of_PBEsol's_shift_eV": {"initial_state": 0.04, "final_state": -0.55}, "change_eV": {"HSE06": -0.54, "r²SCAN": -0.6, "PBEsol": -0.51}, "parts_of_PBEsol's_change_eV": {"initial_state": 0.05, "final_state": -0.56}, "size_check_eV": 0.0}, {"atom": "C108", "which": "3.2 Å from the defect's centre", "place": "3.7 Å into the 4H-SiC from interface 1", "bonds_angstrom": {"Si100": 1.874, "Si106": 1.877, "Si99": 1.884, "Si131": 1.892}, "iao_charge": -1.06, "C 1s shift, eV": {"HSE06": -0.11, "r²SCAN": -0.12, "PBEsol": -0.11}, "parts_of_PBEsol's_shift_eV": {"initial_state": -0.04, "final_state": -0.07}, "change_eV": {"HSE06": -0.21, "r²SCAN": -0.2, "PBEsol": -0.19}, "parts_of_PBEsol's_change_eV": {"initial_state": -0.13, "final_state": -0.06}, "size_check_eV": 0.01}], "near_atoms_angstrom": {"Si106": [0.21, 0.73, 1.62], "Si74": [-1.53, 0.41, -0.83], "Si81": [1.54, 0.72, -0.65], "Si91": [-0.16, -1.87, -0.05], "C124": [-1.42, 0.01, 2.45], "C62": [1.46, 0.02, -2.49], "C76": [-1.47, 2.39, -0.79], "C87": [1.49, -2.47, -0.83], "C112": [0.01, -2.49, 1.74], "C61": [-1.57, -0.06, -2.64], "C127": [1.59, 0.01, 2.63], "C94": [3.12, 0.01, 0.07], "C90": [-3.12, -0.05, 0.02], "C83": [1.57, 2.58, -0.84], "C108": [0.07, 2.58, 1.85], "C80": [-1.63, -2.62, -0.89], "Si60": [1.5, -1.87, -2.58]}, "PBEsol's initial-state changes of the near atoms' lines, with no hole, eV": {"Si106 2p": 0.2, "Si74 2p": 0.37, "Si81 2p": 0.14, "Si91 2p": 0.05, "C124 1s": 0.4, "C62 1s": 0.38, "C76 1s": 0.42, "C87 1s": 0.19, "C112 1s": 0.17, "C61 1s": 0.05, "C127 1s": -0.02, "C94 1s": -0.06, "C90 1s": -0.01, "C83 1s": -0.14, "C108 1s": -0.13, "C80 1s": -0.15, "Si60 2p": -0.05}}, {"charge": "−2", "net_spin_moment_mu_B": 0, "Fermi levels at which our DFT code's HSE06 has it lowest of the charges that stayed at the defect, in eV over the valence edge of 4H-SiC where that layer comes nearest, in a gap of 3.13 eV": [2.74, 3.13], "place": "5.6 Å into the 4H-SiC from interface 1", "new_bonds_angstrom": {"Si74–Si106": 2.42, "Si81–Si106": 2.41, "Si91–Si106": 2.51}, "atoms_with_a_hole": [{"atom": "Si91", "which": "1.9 Å from the defect's centre", "place": "5.4 Å into the 4H-SiC from interface 1", "bonds_angstrom": {"C112": 1.874, "C87": 1.926, "C80": 1.928, "Si106": 2.51}, "iao_charge": 0.55, "Si 2p shift, eV": {"HSE06": -1.92, "r²SCAN": -1.92, "PBEsol": -1.71}, "parts_of_PBEsol's_shift_eV": {"initial_state": -1.39, "final_state": -0.32}, "change_eV": {"HSE06": -1.92, "r²SCAN": -1.91, "PBEsol": -1.71}, "parts_of_PBEsol's_change_eV": {"initial_state": -1.38, "final_state": -0.33}, "size_check_eV": 0.0}, {"atom": "C108", "which": "3.0 Å from the defect's centre", "place": "3.8 Å into the 4H-SiC from interface 1", "bonds_angstrom": {"Si100": 1.854, "Si99": 1.86, "Si131": 1.891, "Si106": 2.143}, "iao_charge": -1.07, "C 1s shift, eV": {"HSE06": -1.38, "r²SCAN": -1.38, "PBEsol": -1.26}, "parts_of_PBEsol's_shift_eV": {"initial_state": -1.04, "final_state": -0.22}, "change_eV": {"HSE06": -1.47, "r²SCAN": -1.46, "PBEsol": -1.33}, "parts_of_PBEsol's_change_eV": {"initial_state": -1.13, "final_state": -0.2}, "size_check_eV": -0.05}], "near_atoms_angstrom": {"Si106": [0.01, 0.43, 1.14], "Si81": [1.55, 0.7, -0.69], "Si74": [-1.56, 0.7, -0.69], "Si91": [0.0, -1.88, 0.15], "C124": [-1.51, -0.09, 2.46], "C127": [1.49, -0.06, 2.51], "C62": [1.5, 0.03, -2.53], "C61": [-1.52, 0.03, -2.53], "C108": [0.02, 2.48, 1.76], "C80": [-1.54, -2.52, -0.81], "C87": [1.55, -2.52, -0.81], "C76": [-1.57, 2.59, -0.85], "C94": [3.15, 0.0, 0.02], "C83": [1.57, 2.59, -0.88], "C90": [-3.16, 0.0, 0.03], "C112": [0.01, -2.65, 1.85], "Si45": [-0.01, 0.65, -3.44]}, "PBEsol's initial-state changes of the near atoms' lines, with no hole, eV": {"Si106 2p": -0.95, "Si81 2p": -1.32, "Si74 2p": -1.34, "Si91 2p": -1.38, "C124 1s": -1.02, "C127 1s": -1.04, "C62 1s": -0.46, "C61 1s": -0.48, "C108 1s": -1.13, "C80 1s": -0.71, "C87 1s": -0.73, "C76 1s": -0.98, "C94 1s": -1.02, "C83 1s": -0.97, "C90 1s": -1.0, "C112 1s": -1.09, "Si45 2p": -0.62}}], "agreement_of_the_functionals_on_the_changes": {"margin": 0.1, "all methods": {"on_each_atom's_sign": {"agree": 5, "disagree": 0}, "on_each_pair's_order": {"agree": 10, "disagree": 0}}, "r²SCAN against HSE06": {"on_each_atom's_sign": {"agree": 5, "disagree": 0}, "on_each_pair's_order": {"agree": 10, "disagree": 0}, "mean_difference": -0.012, "mean_absolute_difference_as_percent_of_the_mean_size": 2.4, "mean_absolute_difference_in_changes_between_atoms_as_percent_of_their_mean_size": 2.6}, "PBEsol against HSE06": {"on_each_atom's_sign": {"agree": 5, "disagree": 0}, "on_each_pair's_order": {"agree": 10, "disagree": 0}, "mean_difference": 0.062, "mean_absolute_difference_as_percent_of_the_mean_size": 9.7, "mean_absolute_difference_in_changes_between_atoms_as_percent_of_their_mean_size": 10.4}}, "median minutes for one hole on 32 CPUs, with each functional starting from the last one's orbitals": {"PBEsol": 3.0, "r²SCAN": 4.0, "HSE06": 18.3}, "run_times": ["single points of the ground state in VASP, in PBEsol, then r²SCAN, then HSE06, 4 runs (264 to 265 atoms): 1,838 to 2,223 s each on 32 vCPUs (AMD EPYC).", "single points with a core hole in VASP, in PBEsol, then r²SCAN, then HSE06, 12 runs (264 to 265 atoms): 1,156 to 2,044 s each on 32 vCPUs (AMD EPYC, Intel Xeon).", "single points with a core hole in VASP, in PBEsol, then r²SCAN (264 atoms): 469 s on 32 vCPUs (AMD EPYC)."]}